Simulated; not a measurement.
{"material": "amorphous Si₆₉Ba₂₅Al₆ oxide", "nominal_atomic_percent": {"Al": 2.21, "Ba": 9.19, "O": 63.24, "Si": 25.37}, "how_its_cells_were_made": "The learned potential PET-MAD-S 1.6 cooled 6 melts of about 98 atoms (starting temperature 4000 to 4400 K) at 87 to 97 K/ps, with its pressure corrected to DFT's, to 45% of their starting temperature, and then to 300 K in a few ps. VASP, in r²SCAN+rVV10 without spin, then relaxed each glass's atoms and volume at 0 K. Springs kept the hot anions from pairing. So fast a quench leaves more disorder than a real glass has, and the composition may really crystallise or unmix.", "cell": "Number 2 of 6. One cell's values scatter about the glass's.", "atoms_in_the_cell": {"Al": 2, "Ba": 9, "O": 62, "Si": 25}, "structure": {"method": "A learned potential's quench, last relaxed in r²SCAN+rVV10 by our DFT code.", "cubic_cell_side_angstrom": 11.58, "positions_angstrom": {"Al": [[0.84, 3.94, 6.89], [5.2, 8.06, 8.38]], "Ba": [[11.16, 4.47, 1.68], [1.85, 1.15, 0.49], [8.56, 4.21, 9.45], [5.55, 0.99, 11.54], [9.7, 0.57, 11.05], [6.57, 5.45, 5.29], [2.08, 5.9, 4.58], [5.14, 9.84, 4.66], [4.6, 7.78, 0.3]], "O": [[11.1, 10.1, 6.37], [10.98, 7.34, 5.59], [3.96, 3.25, 4.12], [1.92, 9.01, 10.59], [6.52, 6.22, 0.68], [5.59, 6.78, 9.59], [8.84, 9.19, 0.15], [9.7, 7.28, 9.99], [2.1, 10.83, 8.64], [8.33, 4.38, 1.56], [2.16, 4.33, 2.5], [4.64, 2.76, 6.59], [3.14, 6.01, 9.82], [2.07, 3.17, 5.93], [11.41, 3.28, 8.12], [4.63, 4.19, 8.83], [9.23, 6.62, 0.84], [6.92, 8.04, 4.75], [10.78, 3.18, 10.75], [9.5, 8.38, 3.65], [11.5, 8.3, 8.31], [0.47, 6.15, 9.8], [0.75, 1.36, 9.66], [3.14, 8.21, 3.77], [11.03, 10.81, 8.86], [3.22, 0.91, 5.22], [6.04, 1.91, 8.66], [4.1, 9.15, 9.15], [6.2, 9.78, 0.06], [9.88, 0.75, 5.83], [7.76, 2.49, 11.35], [8.75, 1.74, 8.8], [2.05, 1.77, 3.06], [11.3, 8.16, 0.27], [9.07, 9.26, 7.98], [7.41, 1.35, 6.48], [8.9, 5.6, 5.58], [0.58, 0.28, 4.59], [7.83, 6.4, 3.01], [2.52, 10.71, 3.37], [11.51, 6.53, 3.16], [1.91, 8.91, 1.54], [1.64, 3.81, 9.99], [7.29, 8.87, 2.33], [6.44, 8.85, 7.51], [7.89, 11.29, 1.43], [1.79, 5.19, 7.71], [0.64, 0.77, 7.1], [7.1, 2.09, 2.23], [3.44, 11.17, 10.86], [7.27, 11.16, 8.47], [6.82, 4.13, 7.45], [5.7, 11.5, 2.89], [11.46, 4.79, 5.73], [8.1, 0.46, 3.99], [3.9, 2.51, 1.41], [0.33, 10.75, 0.32], [0.52, 8.98, 3.83], [9.73, 2.2, 1.59], [10.29, 6.02, 7.79], [4.45, 6.66, 7.46], [7.89, 10.46, 6.01]], "Si": [[10.98, 7.78, 4.0], [1.77, 5.3, 9.3], [8.33, 0.39, 5.55], [7.45, 1.19, 8.13], [4.48, 5.81, 8.87], [2.0, 9.14, 3.16], [2.09, 0.52, 4.08], [5.56, 3.26, 7.84], [0.78, 0.15, 8.57], [8.27, 2.76, 1.27], [7.65, 9.89, 7.52], [11.33, 0.08, 5.93], [7.84, 5.92, 1.45], [10.33, 5.91, 6.11], [3.12, 3.06, 2.68], [10.91, 6.94, 8.95], [2.95, 10.06, 9.83], [10.65, 9.58, 7.84], [0.27, 2.96, 9.61], [0.92, 9.28, 0.28], [3.47, 2.52, 5.52], [7.49, 9.74, 0.97], [7.93, 7.95, 3.53], [9.75, 7.86, 11.53], [7.14, 0.53, 2.7]]}}, "density": {"method": "The volume that VASP's r²SCAN+rVV10 gave after the learned potential's quench.", "known_error": "It was 4% from the measured density (root mean square) in 45 oxide glasses and dense films.", "g_per_cm3": 3.19}, "thermal_conductivity": {"method": "Calculated by the harmonic theory of Allen and Feldman, in r²SCAN+rVV10 without spin, by our plane-wave PAW DFT code. That relaxed the cell's atoms again at its volume, to 0.003 eV/Å, and found its force constants by perturbation theory, at 500 eV and Γ. They were interpolated to 4×4×4 wavevectors, with the long-ranged forces of the Born charges. A mode's diffusivity sums its couplings to the others by the heat flux, and we gave that sum's delta function a Gaussian's standard deviation of 1.4 meV, which is four spacings of the lower half of the modes. The modes have Bose–Einstein statistics, and the structure is frozen at every temperature. Anharmonicity, the long free paths of sound waves, any electrons' heat and a film's interfaces are left out.", "known_error": "It usually reads low, and it failed its check on films. For about 55 bulk oxide glasses at room temperature, it gave a median 0.8 of the measured value, and 0.65 to 1.1 for eight in ten. About a quarter of those were measured as diffusivities, which we multiplied by our own heat capacities. For 19 oxide and nitride films the median was 0.8 too, but that range was 0.5 to 1.6, and it predicted the changes between one laboratory's films no better than assuming none. In–Zn and In–Ga–Zn oxides read 0.45 to 0.75, and no oxide of Hf or Zr could be checked. Other temperatures are nearly unchecked, and the cold values can be much lower still, as Si₃N₄'s was at 100 K.", "cautions": ["Some of these results are doubtful; see the notes after them."], "at_300_k_w_per_m_k": 0.569, "along_x_y_and_z_at_300_k_w_per_m_k": [0.523, 0.673, 0.512], "by_temperature_w_per_m_k": {"100 K": 0.314, "150 K": 0.41, "200 K": 0.479, "250 K": 0.53, "300 K": 0.569, "400 K": 0.625, "500 K": 0.661, "600 K": 0.685}, "notes_on_the_results": {"cautions": ["In this cell, some interpolated modes away from Γ are imaginary, and are left out."]}}, "dielectric_response": {"method": "Perturbation theory in r²SCAN+rVV10 by our DFT code, on a shifted 2×2×2 mesh, with the ions' part from the harmonic modes at Γ. One soft mode can dominate that part in a cell.", "known_error": "These weren't themselves checked against measurements. In 356 oxide cells both constants were a median 2% above those of a method in VASP, whose static constant erred by about 25% against measured oxides. That one was 1.6 to 1.8 times too high for five of nine films with much La or Zr, and only 0.4 to 0.6 of the four highest measured constants, those of Nb₂O₅, SrTa₂O₆, LaLuO₃ and a bismuth borate.", "electronic_dielectric_constant": 2.45, "static_dielectric_constant": 7.05, "mean_born_charges_e": {"Al": 2.6, "Ba": 2.57, "O": -1.71, "Si": 3.1}}, "run_times": ["r²SCAN+rVV10 relaxation, perturbation theory with a field and Allen–Feldman sums in our DFT code (98 atoms): 474 s on 16 vCPUs (AMD EPYC)."]}